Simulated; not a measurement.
{"formula": "Cr2Rh3Ir3", "space_group": "Pm", "property": "Bader charges", "method": {"name": "r²SCAN, with Bader's analysis of the density", "program": "our DFT code", "known_error": "In our tests on over 100 crystals, our DFT code's and VASP's mean charges of an element differed by 0.01 e in the median, and by about 0.3 e at most, in perchlorates, where our DFT code's match a calculation with all the electrons."}, "notes": ["A Bader charge is not an oxidation state: in a salt it's usually smaller, and in an alloy it also counts how the atoms share the space.", "Our own script averages the atoms' charges, and gives any maximum of the density on a bond between two like atoms of a non-metal or metalloid to those atoms.", "Electrons between the atoms, as in an electride, count as an atom's unless the density has a maximum there.", "The values leave out spin–orbit coupling.", "The remaining notes are on the crystal's structure and ground state.", "r²SCAN puts the magnetic metals Cr, Fe and Co too low in energy beside many of their compounds, so one that has been made can seem unstable, most of all where that element is among its competing phases.", "r²SCAN can give a metal moments that are too large, or that the real one lacks, and can choose the wrong order."], "caution": "The crystal's structure or ground state is in some doubt; see the notes after the results.", "values": {"mean_charges_e": {"Cr": 1.08, "Rh": -0.22, "Ir": -0.5}, "mean_basin_volumes_Å3": {"Cr": 9.1, "Rh": 14.1, "Ir": 16.1}}, "structure": {"cell": {"a": 5.393, "b": 4.303, "c": 5.404, "beta": 119.82}, "sites": [["Cr", "1a", 0, 0, 0], ["Cr", "1b", 0.3354, 0.5, 0.672], ["Rh", "1a", 0.0035, 0, 0.5032], ["Rh", "1a", 0.4988, 0, 0.5044], ["Rh", "1b", 0.8367, 0.5, 0.1686], ["Ir", "1a", 0.5, 0, 0.9993], ["Ir", "1b", 0.3314, 0.5, 0.1684], ["Ir", "1b", 0.8356, 0.5, 0.6723]], "relaxed_in": "r²SCAN", "starting_structure": "a calculated one from the Open Quantum Materials Database"}, "ground_state": {"method": "r²SCAN", "program": "our DFT code", "energy_above_hull_meV_per_atom": 33, "magnetic_order": "antiferromagnetic", "kind_of_order_is_decided_in_this_method": false}, "notes_on_the_results": {"notes": ["The remaining notes are on the crystal's structure and ground state.", "Another structure of this formula, one from our own calculations in space group Amm2, lies 7 meV per atom below the crystal.", "The magnetic order is undecided, since the lowest states are too close to rank with confidence.", "In its magnetic order, a distortion shifts atoms by up to 0.02 Å, which is averaged out in the structure that is given."]}, "run_times": {"this_property": ["Our DFT code, r²SCAN single point with Bader charges (16 atoms, 432 k-points, spin-polarised): 5.3 min on 16 vCPUs (AMD EPYC)."]}}